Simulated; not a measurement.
{"formula": "CaBi2O5", "space_group": "P2_1/c", "property": "effective masses", "method": {"name": "r²SCAN without spin–orbit coupling or phonons, as the bare bands' conductivity masses, averaged over each edge's carriers at 300 K", "program": "The DFT code and BoltzTraP2 26.3.1", "known_error": "In our tests against HSE06 with spin–orbit coupling, r²SCAN's mean masses were 8% off for the electrons of 12 semiconductors and 13% off for the holes of nine, which were mostly too light."}, "notes": ["A carrier's mass is the harmonic mean over directions.", "The distance to the next band is the least at one k-point, among the states within 0.1 eV of the edge.", "Values are capped at 50 mₑ. A heavier mass is only rough, and the interpolation's noise can make it far too light.", "Coordinates of k are in the reciprocal axes of the conventional cell.", "The remaining notes are on the crystal's structure and ground state.", "The gap in r²SCAN is typically 20 to 30% too narrow, by our tests."], "caution": "The crystal's structure or ground state is in some doubt; see the notes after the results.", "structure": {"cell": {"a": 5.867, "b": 11.841, "c": 8.886, "beta": 108.84}, "sites": [["Ca", "4e", 0.035, 0.0949, 0.1663], ["Bi", "4e", 0.3833, 0.6231, 0.0523], ["Bi", "4e", 0.4574, 0.0977, 0.8537], ["O", "4e", 0.2178, 0.5484, 0.1904], ["O", "4e", 0.2288, 0.7222, 0.49], ["O", "4e", 0.2724, 0.0272, 0.013], ["O", "4e", 0.3049, 0.2051, 0.3483], ["O", "4e", 0.3446, 0.5336, 0.8488]], "relaxed_in": "r²SCAN", "starting_structure": "a calculated one from the Alexandria database"}, "values": {"electron_mass_mₑ": 2.5, "electron_masses_by_direction_mₑ": {"along b": 1.4, "at 6° from c": 2.4, "at 6° from the normal to the bc plane": 11}, "electron_density_of_states_mass_mₑ": 4.1, "effective_density_of_conduction_states_at_300_K_per_cm3": 2.1e+20, "conduction_bottom_at": "near k = (0.15, 0, 0.15)", "distance_to_the_next_conduction_band_eV": 0.06, "hole_mass_mₑ": 2.7, "hole_masses_by_direction_mₑ": {"along b": 1.1, "at 2° from c": 6.1, "at 2° from the normal to the bc plane": "over 50"}, "hole_density_of_states_mass_mₑ": 5.4, "effective_density_of_valence_states_at_300_K_per_cm3": 3.1e+20, "valence_top_at": "Γ", "distance_to_the_next_valence_band_eV": 0.0}, "ground_state": {"method": "r²SCAN", "program": "dft", "energy_above_hull_meV_per_atom": 118, "magnetic_order": "none"}, "notes_on_the_results": {"notes": ["Holes, whose edge lies at Γ: 1.07 mₑ along b, 6.08 at 2° from c and 94 at 2° from the normal to the bc plane, with a harmonic mean of 2.70. Their density-of-states mass, with all bands and valleys, is 5.38 mₑ. At the edge's own wavevector, the next band lies 0.34 eV lower. Among the states within 0.1 eV of the edge, that vertical distance falls to zero.", "The remaining notes are on the crystal's structure and ground state.", "Another structure of this formula, one from the Materials Project in space group Pbca, lies 110 meV per atom below the crystal."]}, "run_times": {"this_property": ["r²SCAN single point with band energies, 5 runs (32 atoms, 20 k-points): from 12 s (bands at 38 k-points) to 55 s (bands at 320 k-points) on 16 vCPUs (AMD EPYC), summing to 3.1 min.", "r²SCAN single point with band energies (32 atoms, 20 k-points, bands at 1 k-point): 19 s on 4 vCPUs (AMD EPYC).", "BoltzTraP2, band interpolation and Boltzmann transport (32 atoms, 8 bands, 513 irreducible k-points): 3 s on 4 vCPUs (AMD EPYC).", "Together these used 52 vCPU-minutes."]}}